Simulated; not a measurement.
{"formula": "Ba2Mg(BO3)2", "space_group": "R-3m", "property": "Bader charges", "method": {"name": "r²SCAN, with Bader's analysis of the density", "program": "our DFT code", "known_error": "In our tests on over 100 crystals, our DFT code's and VASP's mean charges of an element differed by 0.01 e in the median, and by about 0.3 e at most, in perchlorates, where our DFT code's match a calculation with all the electrons."}, "notes": ["A Bader charge is not an oxidation state: in a salt it's usually smaller, and in an alloy it also counts how the atoms share the space.", "Our own script averages the atoms' charges, and gives any maximum of the density on a bond between two like atoms of a non-metal or metalloid to those atoms.", "The remaining notes are on the crystal's structure and ground state.", "The gap in r²SCAN is typically 20 to 30% too narrow, by our tests."], "structure": {"cell": {"a": 5.352, "c": 16.565}, "sites": [["Ba", "6c", 0, 0, 0.2238], ["Mg", "3a", 0, 0, 0], ["B", "6c", 0, 0, 0.4101], ["O", "18h", 0.1495, 0.8505, 0.5908]], "relaxed_in": "r²SCAN", "starting_structure": "a measured one from the Crystallography Open Database"}, "values": {"mean_charges_e": {"Ba": 1.6, "Mg": 1.78, "B": 2.39, "O": -1.62}, "mean_basin_volumes_Å3": {"Ba": 21.6, "Mg": 4.7, "B": 1.6, "O": 14.3}}, "ground_state": {"method": "r²SCAN", "program": "our DFT code", "energy_above_hull_meV_per_atom": 0, "magnetic_order": "none"}, "run_times": {"this_property": ["Our DFT code, r²SCAN single point with Bader charges (11 atoms, 320 k-points): 11 s on 4 vCPUs (Intel Xeon)."]}}